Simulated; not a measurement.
{"step": "Si2H6* → SiH3SiH2* + H*", "covered_by": "CO*, 4 in the cell, or 3.4 a nm²", "face": "CoSi(100)", "about": "Part of a network of reactions for the thermal atomic layer deposition of CoSi on itself. The slab was cut from the crystal at rev-vdW-DF2's lattice (a = 4.419 Å), and is 7.5 Å thick, with its lowest 50% of atoms held and Co and Si outermost. In rev-vdW-DF2 it had the lowest surface energy, by only 1 to 3%, of 29 endings of 6 low-index faces that aren't polar, each in its smallest cell, at chemical potentials midway between those of the film's equilibria with its two neighbouring solids. In rev-vdW-DF2's tests of this slab with Cl, CO and an adatom, a finer k-mesh than the energies' moved an energy of adsorption by up to 0.008 eV (0.5%), a wider cell (where the site was the same) by 0.005 eV (0.3%), and more held layers by 0.01 eV (0.7%), where the percentages are of those energies' mean size. The clean slab has no moment in rev-vdW-DF2, but r²SCAN+rVV10 has a magnetic state that is 20 meV an atom lower, which isn't used.", "method": "Plane-wave PAW DFT in our DFT code. rev-vdW-DF2 made the structures and vibrations, from starts that learned potentials proposed, and r²SCAN+rVV10, optB88-vdW and RPBE are single points on those structures. optB88-vdW is close kin to rev-vdW-DF2, so their agreement shows little. RPBE has no dispersion, so it binds large fragments too weakly, to the slab and to each other. A star marks what is adsorbed. Energies are electronic, with no zero-point energy unless they say so. PET-MAD ran with D3 dispersion. The slab is Co48Si48, with its lowest 48 atoms held, in a cell of 1.17 nm² by 25 Å, with a dipole correction. Its k-mesh is 2×2 shifted for structures and 3×3 for energies, which are extrapolated from a Gaussian smearing of 0.2 eV. Each energy had a search for lower electronic states. rev-vdW-DF2's also tested for a magnet, and the other methods have spin only where it found one. In a bond or a structure the slab's atoms are marked (s) and the layer's (l), and z is from the slab's highest atom under the layer alone. Atoms count as bonded within 1.22 times the sum of their covalent radii plus 0.1 Å, and hollows of different stacking aren't told apart. Wavenumbers are with the slab held still, so by the reduced mass the stretch of a bond to one of its atoms is too low, by up to about half where that atom is much the lighter. The layer is held still too, so the stretch of a heavy atom's bond to one of its light atoms can be several times too low. The layer's copies are spectators, and whatever the equation names is added to them. Every structure has that same count, which stay whole on the slab but are arranged anew, and its energy is taken against the layer alone, as its own search arranged it, which needn't be the lowest way. What is added can squeeze the spectators into the rest of a small cell, which can cost more than on a wide face at this coverage. Only a metal atom that is added, bare or in a complex, may bond to spectators, and not if one of its ligands is their like. Any other bond to one counts as another species, and so as another step. Whether such a layer would form, or last at a process's temperature, isn't tested here. Each reactant and product is at its lowest found, in a cell of its own with the whole layer. But Si2H6* was sought by landing the free molecule, so a lower form may lie behind a barrier. A path may pass through such a form, and the values still count from the given one.", "the_layer_alone_in_rev-vdW-DF2": {"copies_by_their_bonds": {"C to 1 Co": 4}}, "search": "The learned potential PET-MAD began 18 scans and 40 guesses with the bonds half made, tried tops in 112 further arrangements of the spectators, and refined the lowest. DFT tried 3 of its lowest paths, and a lower one may exist. Moves between sites, of the spectators too, are taken to be faster than the step.", "known_errors": ["Against 15 barriers of small molecules on Ru, Rh, Ir and NiAl, derived from measurements (three are those of functionals that match molecular beams, one of them RPBE), the mean absolute error was 0.41 eV (46% of the mean size) in rev-vdW-DF2, 0.50 (55%) in r²SCAN+rVV10, 0.35 (39%) in optB88-vdW and 0.16 (18%) in RPBE. On average rev-vdW-DF2 put the 7 from the gas 0.56 eV (77%) too low, the 5 splittings on the surface 0.29 eV (31%) too low and the 3 recombinations 0.28 eV (22%) too high. In rev-vdW-DF2, 29 differences between them of over 0.2 eV (0.87 on average) were 58% off, and 86% had the right sign. So rev-vdW-DF2 missed our pass mark (0.2 eV and 25%, with differences under 50% off and 85% right in sign). RPBE met it. Trends between faces are barely tested. No measured case had a halogen, a precursor or a large ligand, or was on Mo or a silicide.", "That check is of clean faces. Among spectators only two values were checked, water's binding among O on Ru and CO's barrier to burning among O on Rh (with 0.44 of a layer, against the measured 0.5), and the mean absolute error was 0.18 eV (20% of the mean size) in rev-vdW-DF2, 0.33 (37%) in r²SCAN+rVV10, 0.18 (21%) in optB88-vdW and 0.27 (30%) in RPBE. These are too few for a pass.", "A lower arrangement may exist. A fragment that is no step's reactant has seldom had such a start.", "Of 161 random states and tops on covered faces, a search twice as long from another seed found one lower by over 0.1 eV for 29 (18%), by 1.12 eV at most, and only a higher one for 25. It found one for 1 of the 2 that had none.", "In 14 random cases with no spin in the narrower cells, VASP's r²SCAN+rVV10 gave the saddles' heights over their two ends within 0.008 eV of this program's on average (1.0% of their mean size), and 0.04 eV at worst."], "outcome": "In DFT a rough band between a minimum of the reactants and one of the products showed no saddle above both, so the top is the highest minimum on it.", "top_above_the_reactants_eV": {"covered": {"rev-vdW-DF2": -0.03, "r²SCAN+rVV10": -0.1, "optB88-vdW": 0.04, "RPBE": 0.03, "range": "0.14 eV, of values near zero (0.14 eV without RPBE)"}}, "top_above_the_free_molecule_eV": {"covered": {"rev-vdW-DF2": -2.34, "r²SCAN+rVV10": -2.71, "optB88-vdW": -2.13, "RPBE": -1.24, "range": "1.47 eV, 70% of their mean size (0.58 eV without RPBE)", "signs": "agree"}, "clean": {"rev-vdW-DF2": -2.06, "r²SCAN+rVV10": -2.46, "optB88-vdW": -1.82, "RPBE": -1.09}}, "top_above_the_products_eV": {"covered": {"rev-vdW-DF2": 0.53, "r²SCAN+rVV10": 0.58, "optB88-vdW": 0.44, "RPBE": 0.47, "range": "0.14 eV, 28% of their mean size (0.14 eV without RPBE)"}, "clean": {"rev-vdW-DF2": 0.71, "r²SCAN+rVV10": 0.75, "optB88-vdW": 0.62, "RPBE": 0.65}}, "reaction_energy_eV": {"covered": {"rev-vdW-DF2": -0.56, "r²SCAN+rVV10": -0.68, "optB88-vdW": -0.4, "RPBE": -0.44, "range": "0.28 eV, 54% of their mean size (0.28 eV without RPBE)", "signs": "agree"}}, "rise_of_the_top_from_the_clean_face_eV": {"rev-vdW-DF2": -0.28, "r²SCAN+rVV10": -0.24, "optB88-vdW": -0.3, "RPBE": -0.15, "range": "0.15 eV, 62% of their mean size (0.06 eV without RPBE)", "signs": "agree"}, "entrance": "PET-MAD pressed the molecule through the layer onto the slab and lifted it off in several ways, and DFT relaxed only the highest point of the lowest one or two, with the height of its centre held and springs that keep its bonds from stretching far, which can raise it. A point whose layer then moved by over 0.8 Å is passed over, so the easiest way in may be lower. It lay 4.6 Å from the slab, and at -0.12 eV against the free molecule in rev-vdW-DF2. So no clear barrier over the gas was seen, but the potential may hide one further in.", "rates": {"about": "By transition-state theory, at kT/h over the highest in free energy of the top and the two sides, with no tunnelling, diffusion or count of equivalent paths. Where two fragments meet, a constant is per site, and is to be multiplied by both coverages. The adsorbate's atoms vibrate harmonically on a rigid slab, with imaginary modes and those under 50 cm⁻¹ raised to that, which understates the entropy of what is loosely bound. They leave out the layer's own vibrations and the entropy of its arrangements.", "°C": [200, 300, 400], "forward": {"rev-vdW-DF2_zero_point_change_to_the_top_eV": -0.05, "rev-vdW-DF2_prefactor_over_the_top_at_300_°C_per_s": "4.3e+12", "log10_rate_constant_per_s": {"rev-vdW-DF2": [13.0, 13.1, 13.1], "r²SCAN+rVV10": [13.0, 13.1, 13.1], "optB88-vdW": [12.7, 12.8, 12.8], "RPBE": [12.8, 12.9, 12.9], "range": [0.3, 0.3, 0.3], "range_without_RPBE": [0.3, 0.3, 0.3]}}, "backward": {"rev-vdW-DF2_zero_point_change_to_the_top_eV": -0.03, "rev-vdW-DF2_prefactor_over_the_top_at_300_°C_per_s": "3.4e+13", "log10_rate_constant_per_s": {"rev-vdW-DF2": [7.7, 8.9, 9.7], "r²SCAN+rVV10": [6.3, 7.7, 8.8], "optB88-vdW": [9.0, 9.9, 10.5], "RPBE": [8.7, 9.7, 10.3], "range": [2.7, 2.2, 1.7], "range_without_RPBE": [2.7, 2.2, 1.7]}}, "from_the_gas": {"about": "Of an ideal gas that is trapped at every collision, and then either leaves or takes this step, on 15 sites a nm². It assumes a free way to where the path begins, which may be a ready hole in the layer, so the real chance may be orders of magnitude lower.", "collisions_per_site_and_s_at_10_Pa": [10000.0, 9300.0, 8600.0], "log10_chance_per_collision_if_the_way_in_is_free": {"rev-vdW-DF2": [0.0, 0.0, 0.0], "r²SCAN+rVV10": [0.0, 0.0, 0.0], "optB88-vdW": [0.0, 0.0, 0.0], "RPBE": [0.0, 0.0, 0.0], "range": [0.0, 0.0, 0.0], "range_without_RPBE": [0.0, 0.0, 0.0]}}}, "in_rev-vdW-DF2": {"apart": {"Si2H6*": "Si to 1 Co (×2); H to 1 Co (×2)", "H*": "H to 1 Co and 1 Si", "SiH3SiH2*": "Si to 2 Co and 3 Si; H to 1 Co (×2); Si to 1 Co and 1 Si"}, "along_the_path": {"before": {"eV_against_the_top_on_the_structures_mesh": -0.05, "parting_Si5–H7_Å": 1.85, "bonded": "Si to 1 Co and 1 Si; H to 1 Co (×2); H to 1 Si; Si to 1 Co"}, "top": {"eV_against_the_top_on_the_structures_mesh": 0.0, "parting_Si5–H7_Å": 2.29, "bonded": "Si to 1 Co and 1 Si; H to 1 Co (×2); H to 1 Si; Si to 1 Co"}, "after": {"eV_against_the_top_on_the_structures_mesh": 0.0, "parting_Si5–H7_Å": 2.29, "bonded": "Si to 1 Co and 1 Si; H to 1 Co (×2); H to 1 Si; Si to 1 Co"}}, "at_the_top": {"bonds_to_the_slab_Å": {"Si1–Co(s)": [2.26], "Si1–Si(s)": [2.58], "H3–Co(s)": [1.51], "H4–Si(s)": [1.78], "Si5–Co(s)": [2.31], "H7–Co(s)": [1.54]}, "own_bonds_Å": {"Si1–H2": 1.5, "Si1–H4": 1.63, "Si1–Si5": 2.39, "Si5–H6": 1.5, "Si5–H8": 1.5}, "bader_charge_e": -0.24, "bader_charges_e": {"Si1": 1.24, "H2": -0.61, "H3": -0.22, "H4": -0.67, "Si5": 1.56, "H6": -0.64, "H7": -0.27, "H8": -0.64}, "work_function_eV": {"the_layer_alone": 5.53, "with_it": 5.41}, "wavenumbers_cm-1": "73 138 191 253 278 334 372 391 428 448 474 528 631 673 690 763 899 1054 1519 1712 1878 2084 2096 2099", "to_the_nearest_spectators_Å": ["H4–C(l) 2.87", "H6–C(l) 3.06", "H4–C(l) 3.51"], "structure_Å": "Si1 0.00 0.00 1.90; H2 0.72 0.31 3.18; H3 0.60 1.75 1.36; H4 0.79 -1.39 1.59; Si5 -2.18 -0.98 2.05; H6 -3.04 0.19 2.45; H7 -2.71 -3.01 1.15; H8 -2.14 -1.89 3.24; Si(s) 1.34 -1.00 -0.06; Co(s) 0.31 1.17 0.00; Co(s) -2.75 -1.94 0.03; C(l) 3.62 -1.88 1.74; C(l) -5.81 1.29 1.76; C(l) 0.55 -4.89 1.74"}}, "notes": ["Where a top lies below the reactants or the products, the barrier is only the rise to the higher of those."], "doubts": ["Some of these results are doubtful; see the notes after them."], "notes_on_the_results": {"doubts": ["On PET-MAD 18 of 56 starts of Si2H6* broke up, so it may split where it reaches the slab, as most of those starts put it in a ready hole in the layer. Its state is only the lowest that stayed whole.", "Another path has a saddle in rev-vdW-DF2, at +0.12 eV from this top."]}, "run_times": ["a search for a fragment's layers with the learned potential PET-MAD (132 atoms): 5,881 s on 16 vCPUs (AMD EPYC).", "anneals by molecular dynamics, and relaxations with a learned potential, and not DFT (104 atoms): 109 s on one shared H100.", "relaxations with a learned potential, and not DFT (104 atoms): 1 s on one shared H100.", "rev-vdW-DF2 relaxation of a slab in our DFT code, 4 runs (104 atoms): 105 to 282 s each on 16 vCPUs (AMD EPYC).", "rev-vdW-DF2 single point on a slab in our DFT code, with a search for lower electronic states, 3 runs (104 to 112 atoms): 33 to 766 s each on 16 vCPUs (AMD EPYC, Intel Xeon).", "a search for a fragment's poses with the learned potential PET-MAD (104 atoms): 581 s on 16 vCPUs (AMD EPYC).", "a search for a step's saddles with the learned potential PET-MAD, 2 runs (104 to 112 atoms): 1,272 to 2,365 s each on 16 vCPUs (AMD EPYC).", "a search for a fragment's poses among spectators with the learned potential PET-MAD (112 atoms): 937 s on 16 vCPUs (AMD EPYC).", "rev-vdW-DF2 search for a saddle and its ends in our DFT code, with the learned potential PET-MAD choosing the steps (112 atoms): 1,576 s on 16 vCPUs (Intel Xeon).", "r²SCAN+rVV10 single point on a slab in our DFT code, with a search for lower electronic states, 2 runs (104 to 112 atoms): 219 to 232 s each on 16 vCPUs (AMD EPYC).", "optB88-vdW single point on a slab in our DFT code, with a search for lower electronic states, 2 runs (104 to 112 atoms): 58 to 113 s each on 16 vCPUs (AMD EPYC, Intel Xeon).", "RPBE single point on a slab in our DFT code, with a search for lower electronic states, 2 runs (104 to 112 atoms): 46 to 71 s each on 16 vCPUs (AMD EPYC).", "rev-vdW-DF2 force constants of an adsorbate by finite differences in our DFT code, 2 runs (112 atoms): 303 to 334 s each on 16 vCPUs (AMD EPYC, Intel Xeon)."]}